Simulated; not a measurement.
{"formula": "V2O5", "space_group": "Pnma", "property": "lattice thermal conductivity", "of": {"temperature_K": 300}, "method": {"name": "the phonons' Boltzmann equation with three-phonon, four-phonon and isotope scattering, and wave-like tunnelling between branches, on forces from r²SCAN+rVV10", "program": "The DFT code, phono3py 4.13 and FourPhonon 1.3, with our own scripts for the force constants", "known_error": "In our test of r²SCAN+rVV10 near 300 K on 14 crystals of layers or chains, and none of molecules, it was typically a factor of 1.4 from the measured value, and mostly too high."}, "notes": ["The conductivity is a mean over directions, for the perfect lattice as it is at 0 K, whether or not that survives to this temperature.", "The force constants were fitted to the forces in 50 randomly displaced supercells, with Born charges found by perturbation theory with r²SCAN.", "Across weak bonds the value is the least sure: in three layered crystals, other random supercells moved it by 11 to 24%, and the ratio of the best direction to the worst by up to 37%.", "The strongest bonds set the cubic forces' share, which says little of a loosely held atom.", "The carriers' medians are weighted by the heat that each mode carries, and that of the free path needn't be the product of the other two. These medians follow whichever modes still carry the heat, so more scattering can raise them.", "The carriers' speed along a direction is only its part that way, and the figures that name no direction are of the mean.", "Branches are counted from the lowest at each wavevector.", "The phonons' mesh has 275 wavevectors, and a listed mode's share of the heat is that of all its equivalent wavevectors together. The modes nearest Γ also stand for the longer waves that the mesh misses, so their shares, and those of the lowest frequencies, depend on the mesh. The four-phonon rates are sampled at random, so the lifetime and share of a mode that is scattered mostly that way can be far off.", "Tunnelling between branches is in the conductivity, and is left out of the shares of the heat and of the medians. Tunnelling isn't calculated again for any figure in grains, with one isotope or without four-phonon scattering.", "The grains' walls are taken to scatter every phonon.", "Wavevectors q are in the reciprocal axes of the conventional cell.", "The remaining notes are on the crystal's structure and ground state.", "In our tests on thirteen oxides of pentavalent V, the gap in r²SCAN was from 13% narrower than the measured one to 30% wider, and more often wider."], "caution": "The crystal's structure or ground state is in some doubt; see the notes after the results.", "structure": {"cell": {"a": 9.897, "b": 3.555, "c": 9.849}, "sites": [["V", "4c", 0.0703, 0.25, 0.1064], ["V", "4c", 0.374, 0.25, 0.0168], ["O", "4c", 0.0711, 0.25, 0.5372], ["O", "4c", 0.2441, 0.25, 0.1437], ["O", "4c", 0.2882, 0.25, 0.8826], ["O", "4c", 0.4359, 0.25, 0.544], ["O", "4c", 0.4955, 0.25, 0.2523]], "relaxed_in": "r²SCAN+rVV10", "starting_structure": "a calculated one from the Materials Project"}, "values": {"conductivity_W_per_m_K": 4.0, "conductivity_by_axis_W_per_m_K": {"a": 2.8, "b": 7.5, "c": 1.6}, "isotopically_pure_conductivity_W_per_m_K": 4.0, "conductivity_in_100_nm_grains_W_per_m_K": 3.2, "lattice_thermal_diffusivity_mm2_per_s": 1.7, "isochoric_heat_capacity_MJ_per_m3_K": 2.37, "heat_carriers": {"median_free_path_nm": 8.9, "median_speed_km_per_s": 2.7, "median_lifetime_ps": 3.6, "percent_of_heat_capacity_that_carries_half_the_heat": 2.4}, "heat_carriers_along_the_best_direction": {"median_speed_km_per_s": 2.4, "median_lifetime_ps": 2.6, "percent_of_heat_capacity_that_carries_half_the_heat": 3.6}, "heat_carriers_along_the_worst_direction": {"median_speed_km_per_s": 1.8, "median_lifetime_ps": 13, "percent_of_heat_capacity_that_carries_half_the_heat": 0.26}, "frequency_below_which_heat_is_carried_cm-1": {"50%": 76, "90%": 384}, "percent_of_heat_by_frequency_cm-1": {"0 to 100": 60, "100 to 200": 19, "200 to 300": 4, "300 to 400": 9, "400 to 500": 4, "500 to 600": 2, "over 600": 4}, "percent_of_heat_by_branch": {"1": 15, "2": 21, "3": 9, "4": 4, "5": 4, "6": 2, "7 to 84": 45}, "modes_that_carry_the_most_heat": [{"branch": 2, "at": "q = (1/5, 0, 0)", "equivalent_wavevectors": 2, "frequency_cm-1": 22, "speed_km_per_s": 3.1, "lifetime_ps": 82, "percent_of_heat": 3.2}, {"branch": 2, "at": "q = (0, 1/11, 0)", "equivalent_wavevectors": 2, "frequency_cm-1": 30, "speed_km_per_s": 3.6, "lifetime_ps": 43, "percent_of_heat": 3.1}, {"branch": 2, "at": "q = (0, 1/11, 1/5)", "equivalent_wavevectors": 4, "frequency_cm-1": 35, "speed_km_per_s": 3.3, "lifetime_ps": 23, "percent_of_heat": 2.1}, {"branch": 2, "at": "q = (1/5, 0, 1/5)", "equivalent_wavevectors": 4, "frequency_cm-1": 30, "speed_km_per_s": 3.0, "lifetime_ps": 28, "percent_of_heat": 1.9}, {"branch": 2, "at": "q = (1/5, 1/11, 1/5)", "equivalent_wavevectors": 8, "frequency_cm-1": 42, "speed_km_per_s": 2.9, "lifetime_ps": 15, "percent_of_heat": 1.9}, {"branch": 3, "at": "q = (0, 1/11, 0)", "equivalent_wavevectors": 2, "frequency_cm-1": 62, "speed_km_per_s": 5.8, "lifetime_ps": 9.1, "percent_of_heat": 1.7}, {"branch": 2, "at": "q = (1/5, 1/11, 0)", "equivalent_wavevectors": 4, "frequency_cm-1": 39, "speed_km_per_s": 3.3, "lifetime_ps": 17, "percent_of_heat": 1.6}, {"branch": 4, "at": "q = (0, 1/11, 1/5)", "equivalent_wavevectors": 4, "frequency_cm-1": 66, "speed_km_per_s": 5.0, "lifetime_ps": 7.4, "percent_of_heat": 1.5}], "heat_capacity_weighted_anharmonic_linewidth_percent_of_frequency": 2.5, "cubic_forces_at_classical_thermal_displacements_percent_of_harmonic": 15, "four_phonon_percent_of_heat_carrying_phonons_scattering": 19, "tunnelling_percent_of_conductivity": 10}, "measured": ["Measured on V2O5 (Pmmn): thermal conductivity 4.4 W/(m K) (298 K)."], "ground_state": {"method": "r²SCAN+rVV10", "program": "dft", "energy_above_hull_meV_per_atom": 26, "magnetic_order": "none"}, "notes_on_the_results": {"notes": ["The conductivity would be 26% higher without four-phonon scattering, and 1% lower in the relaxation-time approximation.", "Our own correction for the longest sound waves, which phono3py's mesh samples poorly, gives 11% of the conductivity.", "A separate calculation of its harmonic spectrum, by frozen waves, found no imaginary mode at its own wavevectors.", "The remaining notes are on the crystal's structure and ground state.", "The crystal lies 26 meV per atom above another structure of this formula, one from our own calculations in space group P4/n."]}, "run_times": {"this_property": ["Drawing of randomly displaced supercells: 3 s on 4 vCPUs (Intel Xeon).", "r²SCAN+rVV10 single point, 54 runs: from 8 s (140 atoms, 1 k-point) to 43 s (140 atoms, 2×2×2 k-mesh) on 16 vCPUs, summing to 15 min.", "r²SCAN DFPT permittivity and Born charges with their ground state (28 atoms, 40 k-points, further k-points of its own for the field's response): 21 s on 16 vCPUs (AMD EPYC).", "phono3py and FourPhonon, phonon Boltzmann transport with three-phonon scattering and randomly sampled four-phonon processes, after a fit of force constants to given forces (28 atoms, 275 three-phonon q-points): 4.8 min on 16 vCPUs (AMD EPYC).", "Together these used 5.5 vCPU-hours."]}}